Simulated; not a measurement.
{"formula": "CaZnGe2O6", "space_group": "C2/c", "property": "Bader charges", "method": {"name": "r²SCAN, with Bader's analysis of the density", "program": "our DFT code", "known_error": "In our tests on over 100 crystals, our DFT code's and VASP's mean charges of an element differed by 0.01 e in the median, and by about 0.3 e at most, in perchlorates, where our DFT code's match a calculation with all the electrons."}, "notes": ["Sites are numbered by element in the order of the structure's list, and are given only where an element's atoms differ by 0.05 e or more.", "A Bader charge is not an oxidation state: in a salt it's usually smaller, and in an alloy it also counts how the atoms share the space.", "Our own script averages the atoms' charges, and gives any maximum of the density on a bond between two like atoms of a non-metal or metalloid to those atoms.", "The remaining notes are on the crystal's structure and ground state.", "A crystal with this formula and space group has been made, but this one began from another, predicted structure, and needn't have the same arrangement of atoms.", "The gap in r²SCAN is typically 20 to 30% too narrow, by our tests."], "values": {"mean_charges_e": {"Ca": 1.62, "Zn": 1.34, "Ge": 2.5, "O": -1.33}, "charges_of_unlike_sites_e": {"O1": -1.31, "O2": -1.36, "O3": -1.31}, "mean_basin_volumes_Å3": {"Ca": 11.7, "Zn": 11.6, "Ge": 7.9, "O": 15.7}}, "structure": {"cell": {"a": 10.105, "b": 9.946, "c": 5.667, "beta": 110.44}, "sites": [["Ca", "4e", 0, 0.1075, 0.25], ["Zn", "4e", 0, 0.7719, 0.25], ["Ge", "8f", 0.1907, 0.4185, 0.2034], ["O", "8f", 0.1127, 0.2657, 0.0893], ["O", "8f", 0.1245, 0.0842, 0.6749], ["O", "8f", 0.1369, 0.459, 0.4619]], "relaxed_in": "r²SCAN", "starting_structure": "a calculated one from the Alexandria database"}, "ground_state": {"method": "r²SCAN", "program": "our DFT code", "energy_above_hull_meV_per_atom": 35, "magnetic_order": "none"}, "notes_on_the_results": {"notes": ["The remaining notes are on the crystal's structure and ground state.", "Another structure of this formula, a measured one (COD 2014615) in space group C2/c too but with its atoms arranged differently, lies 25 meV per atom below the crystal."]}, "run_times": {"this_property": ["Our DFT code, r²SCAN single point with Bader charges (20 atoms, 144 k-points): 12 s on 16 vCPUs (AMD EPYC)."]}}